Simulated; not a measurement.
{"formula": "Pu2BrCl3", "space_group": "C2/m", "property": "relaxed structure and formation energy", "method": {"name": "r²SCAN+U (U = 1 eV on Pu)", "program": "dft", "known_error": "On 18 oxides and halides of Np and Pu in our tests, each left out of the fit of its elements' energies, it missed measured formation enthalpies by 0.04 eV per atom on average, but, partly against estimated enthalpies, it put some halides 0.05 to 0.27 too low."}, "notes": ["DFT took every step of the relaxation. No distortion of lower symmetry was looked for, except any that an order of spins or orbitals brings, so the crystal may be unstable against one.", "The values with spin–orbit coupling rest on a further run, with no atom moved and the spins started along c. All the others leave it out.", "The hull is built from a list of measured and predicted phases of these elements, in the same method. Most of those were relaxed by a learned potential and then loosely by DFT, which in a few left the potential's cell as it was.", "The energies of the metals with a U, and of O₂, F₂ and Cl₂, each have a shift that is fitted to measured formation enthalpies.", "The density takes Pu's mass number as 244.", "A label such as Pu1 counts that element's sites, in the structure's order.", "The formation energy is relative to Pu's fitted energy, solid Br₂ and Cl₂'s fitted energy.", "Our list of phases has no other structure of this formula, so none was compared.", "In our tests, r²SCAN+U put plutonium's dihalides, Pu₂Cl₅ and Pu₂Br₅ 40 to 110 meV per atom below mixtures of the metal and the trihalide. That is doubtful, since a study of the phase diagram of Pu and PuCl₃ found no lower chloride (Los Alamos report LADC-5728).", "The moments on plutonium are the spins alone, without the orbital moment, which opposes the spin and is usually as large or larger. The real moments on plutonium, and their order, may be quite different, or they may vanish. With five 5f electrons plutonium's real moment is about 1 μB at most, and with six it is zero, so a larger spin here doesn't mean a larger real moment.", "Plutonium has no stable isotope, so this crystal is radioactive.", "Its two gaps alone don't show whether spin–orbit coupling has inverted the bands.", "The formation energy isn't corrected for spin–orbit coupling.", "In our tests on NpO₂ and PuO₂, the gap in r²SCAN+U was 0.9 to 1.4 eV too narrow (against the measured gaps in McCleskey et al., J. Appl. Phys. 113, 013515, 2013).", "With spin–orbit coupling a gap in r²SCAN+U is usually too narrow, unless the bands are inverted, so it needn't be nearer the real one than the gap without.", "r²SCAN+U can choose the wrong magnetic order, or give one to a crystal that really has none."], "caution": "Some of these results are doubtful; see the notes after them.", "structure": {"cell": {"a": 17.267, "b": 4.466, "c": 12.234, "beta": 120.56}, "sites": [["Pu", "4i", 0.1216, 0, 0.4335], ["Pu", "4i", 0.3659, 0, 0.14], ["Br", "4i", 0.0858, 0, 0.6663], ["Cl", "4i", 0.1726, 0, 0.0283], ["Cl", "4i", 0.277, 0, 0.4042], ["Cl", "4i", 0.4423, 0, 0.7468]], "relaxed_in": "r²SCAN+U (U = 1 eV on Pu)", "before_relaxation": {"source": "a calculated one from the Alexandria database", "left_out_as_compressed": true, "compared_with": "the relaxed cell, which is over 3% larger"}}, "values": {"formation_energy_eV_per_atom": -2.165, "energy_above_hull_meV_per_atom": 39, "band_gap_eV": 0.42, "gap_is_direct": false, "least_direct_gap_eV": 0.45, "density_g_per_cm3": 5.51, "volume_Å3_per_atom": 33.85, "magnetic_order": "ferromagnetic", "kind_of_order_is_decided_in_this_method": true, "net_moment_μB_per_formula_unit": 12.0, "band_gap_with_spin_orbit_eV": 0.08, "dimensions_of_bonding": 3, "is_polar": false, "nearest_neighbours_Å": {"Pu–Cl": 2.87, "Pu–Br": 3.05}, "neighbours": {"Pu1": "5 Cl (1 at 2.88, 2 at 2.91 and 2 at 2.93 Å) and 2 Br at 3.14 and 3.21 Å", "Pu2": "4 Cl (1 at 2.87, 2 at 2.88 and 1 at 2.89 Å) and 2 Br at 3.05 Å [PuCl₄Br₂ octahedron, angles 80 to 102°]", "Br": "4 Pu (2 at 3.05, 1 at 3.14 and 1 at 3.21 Å)", "Cl1": "3 Pu (2 at 2.88 and 1 at 2.89 Å)", "Cl2": "3 Pu (1 at 2.88 and 2 at 2.91 Å)", "Cl3": "3 Pu (1 at 2.87 and 2 at 2.93 Å)"}, "lowest_mixture_of_other_formulas": [{"formula": "Pu3Br3Cl4", "space_group": "I-43d", "share_of_atoms": 0.556, "formation_energy_eV_per_atom": -2.252, "structure_is_from": "Alexandria"}, {"formula": "Pu2Cl5", "space_group": "C2/c", "share_of_atoms": 0.389, "formation_energy_eV_per_atom": -2.451, "structure_is_from": "OQMD"}, {"formula": "Pu", "share_of_atoms": 0.056}], "energy_above_that_mixture_meV_per_atom": 39, "lower_form_from_a_second_start": {"space_group": "C2/m", "cell": {"a": 16.51, "b": 4.959, "c": 8.626, "beta": 100.15}, "sites": [["Pu", "4i", 0.1313, 0, 0.371], ["Pu", "4i", 0.3736, 0, 0.1155], ["Br", "4i", 0.0622, 0, 0.69], ["Cl", "4i", 0.1908, 0, 0.0659], ["Cl", "4i", 0.3132, 0, 0.4399], ["Cl", "4i", 0.4348, 0, 0.8144]]}}, "notes_on_the_results": {"notes": ["Through its 2 Br and 5 Cl, Pu1 shares edges with 7 Pu, and corners with 2 Pu. Through its 2 Br and 4 Cl, Pu2 shares edges with 6 Pu, and corners with 2 Pu (Pu–Br–Pu 126°).", "Started from a learned potential's guess instead, DFT relaxes the crystal into another form, with space group C2/m and 28.96 Å³ per atom, which is 53 meV per atom lower, and which the energy above the hull doesn't count. That form is ferromagnetic, with moments of up to 5.56 μB within atomic spheres.", "Neighbours in that form: Pu1 has 6 Cl at 2.96 to 3.05 Å and 2 Br at 3.15 and 3.16 Å [PuCl₆Br₂ cube]. Pu2 has 6 Cl at 2.95 to 3.13 Å and 2 Br at 3.08 Å [PuCl₆Br₂ cube]. Br has 4 Pu (2 at 3.08, 1 at 3.15 and 1 at 3.16 Å). Cl1 has 4 Pu (2 at 2.97 and 2 at 3.02 Å). Cl2 has 4 Pu (1 at 2.96, 2 at 3.02 and 1 at 3.13 Å). Cl3 has 4 Pu (1 at 2.95, 2 at 3.05 and 1 at 3.11 Å).", "The other values and the later notes are of the crystal, and not of that form.", "The lowest calculated mixture of competing phases rests on the fitted energy of Pu, with which that metal's compounds can be off by 1 eV for each of its atoms. Alloys and other metal-rich compounds of Pu are left out in r²SCAN+U, and one of them might lower the mixture.", "Occupations of the f shells' natural orbitals, out of 1 for each spin, with U = 1 eV on Pu: Pu1, majority 0.99 × 3, 0.98 × 2, 0.97, 0.03 and minority 0.02, 0.01 × 5, 0.00; Pu2, majority 0.99 × 3, 0.98, 0.97 × 2, 0.03 and minority 0.02, 0.01 × 4, 0.00 × 2. These 5f orbitals are found without spin–orbit coupling, which would mix them, so the real states are combinations of them.", "The electrons with a U may settle in several states, and this is the lowest that a search found in this cell.", "The band gap is indirect, from Γ to the zone-boundary point k = (1, 0, 0). Both edges of the gap belong to the majority spin. The least direct gap within one spin lies at the zone-boundary point k = (1, 0, 0). Here k is in the reciprocal axes of the conventional cell."]}, "run_times": {"relaxation_and_ground_state": ["The learned potential PET-OMat, first guess at the structure, which DFT may not use (12 atoms): 16 s on 4 vCPUs (Intel Xeon).", "r²SCAN+U single point, 18 runs (12 atoms, spin-polarised): from 45 s (16 k-points, light settings) to 5.0 min (36 k-points) on 4 vCPUs (Intel Xeon), summing to 51 min.", "r²SCAN+U single point, 54 runs (spin-polarised): from 22 s (12 atoms, 60 k-points, light settings) to 5.1 min (24 atoms, 64 k-points) on 16 vCPUs, summing to 73 min.", "r²SCAN+U search for the lowest filling of the orbitals, 4 runs (12 atoms, spin-polarised, light settings): from 37 s (9 k-points) to 2.2 min (12 k-points) on 4 vCPUs (Intel Xeon), summing to 5.5 min.", "r²SCAN+U relaxation, stopped by an error (12 atoms, 120 k-points, spin-polarised, 30 steps): 26 min on 16 vCPUs (Intel Xeon).", "r²SCAN+U relaxation, 4 runs (12 atoms, spin-polarised): from 54 s (30 k-points, 2 steps) to 8.5 min (128 k-points, 5 steps) on 16 vCPUs (Intel Xeon), summing to 15 min.", "r²SCAN+U single point with band energies, 3 runs (12 atoms, spin-polarised): from 47 s (36 k-points, bands at 15 k-points) to 1.7 min (120 k-points, bands at 106 k-points) on 16 vCPUs (Intel Xeon), summing to 3.6 min.", "r²SCAN+U+SOC single point with band energies, 2 runs (12 atoms, 36 k-points): 4.6 min (bands at 15 k-points) and 20 min (with a search for the band edges over many further k-points) on 16 vCPUs (Intel Xeon).", "Together these used 42 vCPU-hours."]}}